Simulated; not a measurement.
{"material": "K₀.₅Ag₀.₅NbO₃/LaScO₃ on LaScO₃(001)", "family": "junctions of perovskite oxides", "design": {"substrate": "LaScO3", "face": "001", "first": "K0.5Ag0.5NbO3", "second": "LaScO3"}, "junction": "K₀.₅Ag₀.₅NbO₃/LaScO₃ on LaScO₃(001)", "structure": "perovskite", "substrate": "LaScO₃", "face": "(001)", "method": {"program": "dft", "version": "0.2.0 for most permittivities and relaxations of superlattices", "settings": "PAW at 520 eV. Each layer is relaxed in r²SCAN as a strained bulk crystal. Its band edges are those of a dielectric-dependent hybrid, which is PBE0 with its share of exact exchange set once to the inverse of the layer's electronic permittivity in r²SCAN. r²SCAN adds the shifts from a finer k-mesh and from spin–orbit coupling. The potentials at the atoms of an r²SCAN superlattice line up the two layers, whose middles are held while the interfaces relax, and the barriers are the mean of its two interfaces'."}, "check_against_measurements": {"summary": "The barrier for holes was compared with five measured junctions (Schafranek et al., 2011; Treske et al., 2015; Baniecki et al., 2017; Kim et al., 2019; Hoffmann et al., 2026), which are too few for a verdict. Two of the five are photoemission values that their authors think 0.3 and 0.4 eV too small, and two more junctions were left out since laboratories disagree. Its mean error was 0.58 eV in a value, more than the measured values' mean size of 0.34 eV, and 0.43 eV in a change between two junctions, which beats predicting no change (0.73 eV) only through one of the five. Two barriers calculated as 1.1 eV were measured as 0.16 and 0.30 eV, and one calculated as −0.54 eV as 0.15 eV. HSE06, which hadn't been chosen beforehand, did better on the same five, with 0.37 eV in a value and 0.16 eV in a change. The barrier for electrons did worse than predicting no change, with a mean error of 1.2 eV on six junctions, whose values were derived from valence offsets and gaps, or from tunnelling fits that their authors call underestimates (Kim et al., 2017 and 2019; Cho et al., 2021). Alloys and the gaps are unchecked.", "properties": {"barrier for holes": {"bar": "missed, with too few cases, an error in a change of 0.43 eV, against a bar of 0.35 and 0.73 for predicting no change, and an error in a value of 0.58 eV, against a bar of 0.17", "least_change_taken_as_resolved": "0.75 eV"}}, "failed": {"barrier for electrons": "an error in a change of 0.83 eV, against a bar of 0.13 and 0.27 for predicting no change"}}, "warnings": "An alloy is one small ordered cell, the interfaces are undoped, and the atoms don't vibrate. Whether a layer could be grown, or would relax its strain, separate or take another structure, is untested. Each bulk layer keeps a centre of inversion, so a ferroelectric is calculated unpolarised. The superlattice's free planes can polarise. In five junctions with a titanate, barring their moves in the plane changed the r²SCAN line-up by up to 0.05 eV. Relaxed in the DFT code's r²SCAN, eleven alloys' lattice constants lay from 0.1% below to 0.8% above the interpolated ones, so an alloy's strains can be out by that much. Two B cations in equal amounts are in rock-salt order, whose gap may be far from a random alloy's. The layers share an AO plane at one interface and a BO₂ plane at the other, and the barriers are the mean of the two. Those planes leave no charge even where the cations' valences differ, so any electron gas is left out.", "definitions": "The barrier for electrons is the second layer's conduction edge less the first's, and that for holes is the first's valence edge less the second's. Of the four methods, the last is the result, and the only one that the check against measurements speaks of. The substrate only sets the lattice in the plane. Strain is positive under tension, against a lattice that in an alloy is interpolated linearly between calculated ones.", "barriers_from_the_first_layer_into_the_second_eV": {"r²SCAN": {"electrons": 2.458, "holes": 0.119}, "HSE06": {"electrons": 2.918, "holes": 0.129}, "dielectric-dependent hybrid": {"electrons": 2.997, "holes": 0.449}, "that hybrid with spin–orbit coupling": {"electrons": 3.023, "holes": 0.451}}, "calculated_alignment": "straddling (type I)", "layers": [{"material": "K₀.₅Ag₀.₅NbO₃", "is_an_ordered_model_of_an_alloy": true, "strains_along_the_cell_vectors_in_the_plane_percent": [2.32, 2.32], "principal_strains_in_the_plane_percent": [2.32, 2.32], "strain_along_the_growth_percent": -0.38, "mean_bonds_A": {"Nb–O": 2.009}, "mean_B_O_B_angles_degrees": {"in the plane": 179.8, "across the plane": 180.0}, "electronic_permittivity_r2scan": 6.31, "share_of_exact_exchange": 0.159, "orbitals_of_the_edges_r2scan": {"valence": {"O 2p": 0.895, "Ag 4d": 0.105}, "conduction": {"Nb 4d": 1.0}}, "gap_eV": {"r²SCAN": 1.859, "HSE06": 2.728, "dielectric-dependent hybrid": 2.725, "that hybrid with spin–orbit coupling": 2.694}, "structure_before_relaxing_A": {"symbols": ["O", "O", "O", "O", "O", "O", "O", "O", "O", "O", "O", "O", "Nb", "Nb", "Nb", "Nb", "K", "Ag", "K", "Ag"], "cell": [[5.733, 0.0, 0.0], [0.0, 5.733, 0.0], [0.0, 0.0, 7.815696]], "positions": [[1.289925, 1.576575, -0.195388], [4.156425, 1.289925, 0.195388], [1.576575, 4.443075, -0.195388], [4.443075, 4.156425, 0.195388], [0.286656, 0.0, 1.953924], [2.579844, 2.8665, 1.953924], [1.289925, 1.576575, 4.103237], [4.156425, 1.289925, 3.71246], [1.576575, 4.443075, 4.103237], [4.443075, 4.156425, 3.71246], [-0.286656, 0.0, 5.861772], [3.153156, 2.8665, 5.861772], [0.0, 0.0, 0.0], [2.8665, 2.8665, 0.0], [0.0, 0.0, 3.907848], [2.8665, 2.8665, 3.907848], [2.8665, 0.0, 1.953924], [0.0, 2.8665, 1.953924], [2.8665, 0.0, 5.861772], [0.0, 2.8665, 5.861772]]}, "structure_after_relaxing_A": {"symbols": ["O", "O", "O", "O", "O", "O", "O", "O", "O", "O", "O", "O", "Nb", "Nb", "Nb", "Nb", "K", "Ag", "K", "Ag"], "cell": [[5.733, 0.0, 0.0], [0.0, 5.733, 0.0], [0.0, 0.0, 7.893982]], "positions": [[1.431612, 1.434878, 7.894193], [4.302186, 1.435684, -0.000426], [1.430814, 4.297316, 7.894408], [4.301388, 4.298122, -0.000211], [-0.000453, 0.000151, 1.973496], [2.866878, 2.866443, 1.973496], [1.431612, 1.434878, 3.94678], [4.302186, 1.435684, 3.947417], [1.430814, 4.297316, 3.946566], [4.301388, 4.298122, 3.947202], [5.733453, -0.000151, 5.920487], [2.866122, 2.866557, 5.920487], [0.0, 0.0, 0.0], [2.8665, 2.8665, 0.0], [0.0, 0.0, 3.946991], [2.8665, 2.8665, 3.946991], [2.866433, -0.000342, 1.973496], [0.000255, 2.866591, 1.973496], [2.866567, 0.000342, 5.920487], [-0.000255, 2.866409, 5.920487]]}}, {"material": "LaScO₃", "is_an_ordered_model_of_an_alloy": false, "strains_along_the_cell_vectors_in_the_plane_percent": [0.0, 0.0], "principal_strains_in_the_plane_percent": [0.0, 0.0], "strain_along_the_growth_percent": -0.12, "mean_bonds_A": {"Sc–O": 2.104}, "mean_B_O_B_angles_degrees": {"in the plane": 149.3, "across the plane": 147.5}, "electronic_permittivity_r2scan": 4.64, "share_of_exact_exchange": 0.216, "orbitals_of_the_edges_r2scan": {"valence": {"O 2p": 0.96, "La 5p": 0.011, "La 5d": 0.019, "La 4f": 0.006}, "conduction": {"O 2p": 0.022, "Sc 3d": 0.63, "La 5d": 0.099, "La 4f": 0.249}}, "gap_eV": {"r²SCAN": 4.437, "HSE06": 5.776, "dielectric-dependent hybrid": 6.172, "that hybrid with spin–orbit coupling": 6.168}, "structure_before_relaxing_A": {"symbols": ["O", "O", "O", "O", "O", "O", "O", "O", "O", "O", "O", "O", "Sc", "Sc", "Sc", "Sc", "La", "La", "La", "La"], "cell": [[5.733, 0.0, 0.0], [0.0, 5.733, 0.0], [0.0, 0.0, 8.107]], "positions": [[1.289925, 1.576575, -0.202692], [4.156425, 1.289925, 0.202692], [1.576575, 4.443075, -0.202692], [4.443075, 4.156425, 0.202692], [0.286626, 0.0, 2.02675], [2.579874, 2.8665, 2.02675], [1.289925, 1.576575, 4.256192], [4.156425, 1.289925, 3.850808], [1.576575, 4.443075, 4.256192], [4.443075, 4.156425, 3.850808], [-0.286626, 0.0, 6.08025], [3.153126, 2.8665, 6.08025], [0.0, 0.0, 0.0], [2.8665, 2.8665, 0.0], [0.0, 0.0, 4.0535], [2.8665, 2.8665, 4.0535], [2.8665, 0.0, 2.02675], [0.0, 2.8665, 2.02675], [2.8665, 0.0, 6.08025], [0.0, 2.8665, 6.08025]]}, "structure_after_relaxing_A": {"symbols": ["O", "O", "O", "O", "O", "O", "O", "O", "O", "O", "O", "O", "Sc", "Sc", "Sc", "Sc", "La", "La", "La", "La"], "cell": [[5.733, 0.0, 0.0], [0.0, 5.733, 0.0], [0.0, 0.0, 8.097501]], "positions": [[1.182107, 1.69116, 7.6738], [4.048607, 1.17534, 0.423701], [1.684393, 4.55766, 7.6738], [4.550893, 4.04184, 0.423701], [0.56364, 0.175148, 2.024375], [2.30286, 3.041648, 2.024375], [1.182107, 1.69116, 4.472452], [4.048607, 1.17534, 3.625049], [1.684393, 4.55766, 4.472452], [4.550893, 4.04184, 3.625049], [5.16936, -0.175148, 6.073126], [3.43014, 2.691352, 6.073126], [0.0, 0.0, -0.0], [2.8665, 2.8665, -0.0], [0.0, 0.0, 4.048751], [2.8665, 2.8665, 4.048751], [2.921745, -0.229547, 2.024375], [-0.055245, 2.636953, 2.024375], [2.811255, 0.229547, 6.073126], [0.055245, 3.096047, 6.073126]]}}], "superlattice": {"thicknesses_A": {"K₀.₅Ag₀.₅NbO₃": 21.7, "LaScO₃": 26.3}, "atoms_held": [1, 3, 6, 8, 11, 14, 17, 20, 23, 26, 29, 31, 34, 36, 39, 42, 45, 48, 51, 53, 56, 59, 63, 66, 70, 73, 76, 79, 82, 85, 89, 92, 95, 98, 102, 105, 108, 111, 115, 118], "structure_before_relaxing_A": {"symbols": ["O", "O", "O", "O", "O", "O", "O", "O", "O", "O", "O", "O", "O", "O", "O", "O", "O", "O", "O", "O", "O", "O", "O", "O", "O", "O", "O", "O", "O", "O", "O", "O", "O", "Nb", "Nb", "Nb", "Nb", "Nb", "Nb", "Nb", "Nb", "Nb", "Nb", "Nb", "K", "K", "K", "Ag", "Ag", "Ag", "K", "K", "Ag", "Ag", "Ag", "O", "O", "O", "O", "O", "O", "O", "O", "O", "O", "O", "O", "O", "O", "O", "O", "O", "O", "O", "O", "O", "O", "O", "O", "O", "O", "O", "O", "O", "O", "O", "O", "O", "O", "O", "O", "O", "O", "O", "Sc", "Sc", "Sc", "Sc", "Sc", "Sc", "Sc", "Sc", "Sc", "Sc", "Sc", "Sc", "Sc", "La", "La", "La", "La", "La", "La", "La", "La", "La", "La", "La", "La", "La"], "cell": [[5.733, 0.0, 0.0], [0.0, 5.733, 0.0], [0.0, 0.0, 48.025329]], "positions": [[1.431612, 1.434878, 0.000211], [1.431612, 1.434878, 7.894193], [1.431612, 1.434878, 15.788175], [4.302186, 1.435684, 7.893556], [4.302186, 1.435684, 15.787538], [1.430814, 4.297316, 0.000426], [1.430814, 4.297316, 7.894408], [1.430814, 4.297316, 15.78839], [4.301388, 4.298122, 7.893771], [4.301388, 4.298122, 15.787753], [5.732547, 0.000151, 1.973496], [5.732547, 0.000151, 9.867478], [5.732547, 0.000151, 17.76146], [2.866878, 2.866443, 1.973496], [2.866878, 2.866443, 9.867478], [2.866878, 2.866443, 17.76146], [1.431612, 1.434878, 3.94678], [1.431612, 1.434878, 11.840762], [1.431612, 1.434878, 19.734744], [4.302186, 1.435684, 3.947417], [4.302186, 1.435684, 11.841399], [4.302186, 1.435684, 19.735381], [1.430814, 4.297316, 3.946566], [1.430814, 4.297316, 11.840548], [1.430814, 4.297316, 19.73453], [4.301388, 4.298122, 3.947202], [4.301388, 4.298122, 11.841184], [4.301388, 4.298122, 19.735166], [0.000453, 5.732849, 5.920487], [0.000453, 5.732849, 13.814469], [2.866122, 2.866557, 5.920487], [2.866122, 2.866557, 13.814469], [2.866122, 2.866557, 21.708451], [-0.0, -0.0, -0.0], [-0.0, -0.0, 7.893982], [-0.0, -0.0, 15.787964], [2.8665, 2.8665, 7.893982], [2.8665, 2.8665, 15.787964], [-0.0, -0.0, 3.946991], [-0.0, -0.0, 11.840973], [-0.0, -0.0, 19.734955], [2.8665, 2.8665, 3.946991], [2.8665, 2.8665, 11.840973], [2.8665, 2.8665, 19.734955], [2.866433, 5.732658, 1.973496], [2.866433, 5.732658, 9.867478], [2.866433, 5.732658, 17.76146], [0.000255, 2.866591, 1.973496], [0.000255, 2.866591, 9.867478], [0.000255, 2.866591, 17.76146], [2.866567, 0.000342, 5.920487], [2.866567, 0.000342, 13.814469], [5.732745, 2.866409, 5.920487], [5.732745, 2.866409, 13.814469], [5.732745, 2.866409, 21.708451], [1.182107, 1.69116, 23.309125], [1.182107, 1.69116, 31.406626], [1.182107, 1.69116, 39.504127], [4.048607, 1.17534, 24.156527], [4.048607, 1.17534, 32.254028], [4.048607, 1.17534, 40.351529], [4.048607, 1.17534, 0.423701], [1.684393, 4.55766, 23.309125], [1.684393, 4.55766, 31.406626], [1.684393, 4.55766, 39.504127], [4.550893, 4.04184, 24.156527], [4.550893, 4.04184, 32.254028], [4.550893, 4.04184, 40.351529], [4.550893, 4.04184, 0.423701], [0.56364, 0.175148, 25.757201], [0.56364, 0.175148, 33.854702], [0.56364, 0.175148, 41.952203], [2.30286, 3.041648, 25.757201], [2.30286, 3.041648, 33.854702], [2.30286, 3.041648, 41.952203], [1.182107, 1.69116, 28.205278], [1.182107, 1.69116, 36.302779], [1.182107, 1.69116, 44.40028], [4.048607, 1.17534, 27.357875], [4.048607, 1.17534, 35.455376], [4.048607, 1.17534, 43.552877], [1.684393, 4.55766, 28.205278], [1.684393, 4.55766, 36.302779], [1.684393, 4.55766, 44.40028], [4.550893, 4.04184, 27.357875], [4.550893, 4.04184, 35.455376], [4.550893, 4.04184, 43.552877], [5.16936, 5.557852, 21.708451], [5.16936, 5.557852, 29.805952], [5.16936, 5.557852, 37.903453], [5.16936, 5.557852, 46.000954], [3.43014, 2.691352, 29.805952], [3.43014, 2.691352, 37.903453], [3.43014, 2.691352, 46.000954], [-0.0, -0.0, 23.732826], [-0.0, -0.0, 31.830327], [-0.0, -0.0, 39.927828], [2.8665, 2.8665, 23.732826], [2.8665, 2.8665, 31.830327], [2.8665, 2.8665, 39.927828], [2.8665, 2.8665, -0.0], [-0.0, -0.0, 27.781577], [-0.0, -0.0, 35.879078], [-0.0, -0.0, 43.976579], [2.8665, 2.8665, 27.781577], [2.8665, 2.8665, 35.879078], [2.8665, 2.8665, 43.976579], [2.921745, 5.503453, 25.757201], [2.921745, 5.503453, 33.854702], [2.921745, 5.503453, 41.952203], [5.677755, 2.636953, 25.757201], [5.677755, 2.636953, 33.854702], [5.677755, 2.636953, 41.952203], [2.811255, 0.229547, 21.708451], [2.811255, 0.229547, 29.805952], [2.811255, 0.229547, 37.903453], [2.811255, 0.229547, 46.000954], [0.055245, 3.096047, 29.805952], [0.055245, 3.096047, 37.903453], [0.055245, 3.096047, 46.000954]]}, "structure_after_relaxing_A": {"symbols": ["O", "O", "O", "O", "O", "O", "O", "O", "O", "O", "O", "O", "O", "O", "O", "O", "O", "O", "O", "O", "O", "O", "O", "O", "O", "O", "O", "O", "O", "O", "O", "O", "O", "Nb", "Nb", "Nb", "Nb", "Nb", "Nb", "Nb", "Nb", "Nb", "Nb", "Nb", "K", "K", "K", "Ag", "Ag", "Ag", "K", "K", "Ag", "Ag", "Ag", "O", "O", "O", "O", "O", "O", "O", "O", "O", "O", "O", "O", "O", "O", "O", "O", "O", "O", "O", "O", "O", "O", "O", "O", "O", "O", "O", "O", "O", "O", "O", "O", "O", "O", "O", "O", "O", "O", "O", "Sc", "Sc", "Sc", "Sc", "Sc", "Sc", "Sc", "Sc", "Sc", "Sc", "Sc", "Sc", "Sc", "La", "La", "La", "La", "La", "La", "La", "La", "La", "La", "La", "La", "La"], "cell": [[5.733, 0.0, 0.0], [0.0, 5.733, 0.0], [0.0, 0.0, 48.025329]], "positions": [[1.294338, 1.468847, -0.461941], [1.431612, 1.434878, 7.894193], [1.397669, 1.428194, 15.709863], [4.302186, 1.435684, 7.893556], [4.270671, 1.444661, 15.831081], [1.568233, 4.474655, -0.445707], [1.430814, 4.297316, 7.894408], [1.406608, 4.321595, 15.752716], [4.301388, 4.298122, 7.893771], [4.269552, 4.282191, 15.858256], [5.923087, 0.11057, 1.939086], [5.732547, 0.000151, 9.867478], [5.861532, 0.040537, 17.780149], [2.568463, 2.843567, 2.056641], [2.866878, 2.866443, 9.867478], [2.624877, 2.804525, 17.750193], [1.382532, 1.453877, 4.086706], [1.431612, 1.434878, 11.840762], [1.365248, 1.453018, 20.008555], [4.268528, 1.426883, 3.888647], [4.302186, 1.435684, 11.841399], [4.177073, 1.232007, 19.670437], [1.434568, 4.378248, 4.016068], [1.430814, 4.297316, 11.840548], [1.723519, 4.470846, 19.936912], [4.32006, 4.279921, 3.847138], [4.301388, 4.298122, 11.841184], [4.491296, 4.102251, 19.404724], [-0.063413, 5.718073, 5.935863], [0.000453, 5.732849, 13.814469], [2.868989, 2.887975, 5.922817], [2.866122, 2.866557, 13.814469], [3.266355, 2.830014, 21.609458], [-0.024828, 0.018505, 0.043655], [0.0, 0.0, 7.893982], [0.180373, 0.01376, 15.785307], [2.8665, 2.8665, 7.893982], [3.041828, 2.865636, 15.794741], [0.192749, 0.026369, 3.994355], [0.0, 0.0, 11.840973], [-0.005394, 0.16734, 19.752351], [3.067485, 2.87015, 3.912477], [2.8665, 2.8665, 11.840973], [2.976677, 3.062383, 19.720194], [2.924941, 5.715907, 1.99996], [2.866433, 5.732658, 9.867478], [2.90494, 5.764418, 17.7144], [0.129847, 2.908247, 1.979031], [0.000255, 2.866591, 9.867478], [0.156605, 2.951807, 17.734232], [2.927197, 0.003177, 5.940277], [2.866567, 0.000342, 13.814469], [5.852761, 2.881169, 5.982286], [5.732745, 2.866409, 13.814469], [5.741289, 3.011142, 21.966129], [1.265336, 1.653579, 23.305741], [1.182107, 1.69116, 31.406626], [1.182413, 1.689545, 39.505235], [4.064189, 1.182582, 23.998071], [4.048607, 1.17534, 32.254028], [4.050835, 1.173652, 40.361156], [4.202901, 1.184238, -0.008834], [1.85463, 4.704779, 23.467695], [1.684393, 4.55766, 31.406626], [1.686598, 4.557176, 39.510936], [4.527924, 4.109664, 24.23778], [4.550893, 4.04184, 32.254028], [4.552452, 4.039992, 40.359598], [4.625791, 4.084676, 0.181475], [0.547731, 0.195869, 25.74006], [0.56364, 0.175148, 33.854702], [0.558827, 0.175302, 41.950476], [2.315619, 3.014673, 25.742605], [2.30286, 3.041648, 33.854702], [2.307793, 3.029632, 41.948416], [1.20178, 1.688714, 28.207577], [1.182107, 1.69116, 36.302779], [1.167245, 1.687495, 44.39832], [4.074492, 1.197879, 27.336844], [4.048607, 1.17534, 35.455376], [4.029185, 1.138454, 43.610916], [1.694739, 4.562008, 28.187717], [1.684393, 4.55766, 36.302779], [1.710943, 4.570772, 44.347252], [4.566489, 4.044999, 27.35636], [4.550893, 4.04184, 35.455376], [4.569874, 4.014591, 43.574884], [5.353058, 5.469001, 21.607453], [5.173766, 5.56207, 29.800968], [5.16936, 5.557852, 37.903453], [5.266307, 5.533305, 46.007138], [3.43494, 2.692514, 29.803629], [3.43014, 2.691352, 37.903453], [3.359779, 2.770709, 45.990965], [0.059238, -0.03426, 23.72493], [0.0, 0.0, 31.830327], [-0.00066, -0.001177, 39.923967], [2.855651, 2.913574, 23.73103], [2.8665, 2.8665, 31.830327], [2.868806, 2.863005, 39.925995], [2.909217, 2.901639, 0.024073], [0.007952, 0.007392, 27.77054], [0.0, 0.0, 35.879078], [0.021305, -0.022426, 43.963019], [2.880492, 2.873777, 27.772025], [2.8665, 2.8665, 35.879078], [2.852774, 2.858488, 43.977659], [2.939814, 5.523569, 25.725157], [2.921745, 5.503453, 33.854702], [2.92193, 5.492301, 41.957103], [5.685158, 2.645571, 25.729131], [5.677755, 2.636953, 33.854702], [5.682645, 2.631091, 41.955659], [2.862957, 0.286418, 21.847166], [2.811616, 0.23173, 29.797703], [2.811255, 0.229547, 37.903453], [2.838967, 0.196428, 45.972162], [0.059533, 3.096923, 29.791435], [0.055245, 3.096047, 37.903453], [0.016796, 3.041182, 46.035131]]}}, "run_times": ["r²SCAN relaxation of a strained layer in the DFT code, 4 runs (20 atoms): 25 to 60 s each on 16 vCPUs (AMD EPYC, Intel Xeon).", "r²SCAN bands and permittivity of a strained layer in the DFT code, 2 runs (20 atoms): 61 to 71 s each on 16 vCPUs (AMD EPYC).", "r²SCAN, HSE06, dielectric-dependent hybrid and spin–orbit levels of a strained layer in the DFT code, 2 runs (20 atoms): 118 to 133 s each on 16 vCPUs (AMD EPYC).", "r²SCAN relaxation of the superlattice (120 atoms): 230 s on 16 vCPUs (AMD EPYC)."]}